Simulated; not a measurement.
{"fragment": "SiH2F", "formula": "SiH2F", "face": "Mo(321)", "about": "Part of a network of reactions for the thermal atomic layer deposition of Mo on itself. The slab was cut from the crystal at rev-vdW-DF2's lattice (a = 3.149 Å), and is 8.2 Å thick, with its lowest 45% of atoms held. It has narrow (110) terraces, between close-packed steps. In rev-vdW-DF2's tests of this slab with Cl, CO and an adatom, a finer k-mesh than the energies' moved an energy of adsorption by up to 0.02 eV (0.9%), a wider cell (where the site was the same) by 0.010 eV (0.5%), and more held layers by 0.007 eV (0.4%), where the percentages are of those energies' mean size.", "method": "Plane-wave PAW DFT. rev-vdW-DF2 made the structures and vibrations, from starts that learned potentials proposed, and r²SCAN+rVV10, optB88-vdW and RPBE are single points on those structures. optB88-vdW is close kin to rev-vdW-DF2, so their agreement shows little, and RPBE has no dispersion, so it binds large fragments too weakly. A star marks what is adsorbed. Each fragment is alone in its cell on a clean face, where a film that grows is crowded and rough. Energies are electronic, with no zero-point energy unless they say so. The slab is Mo66, with its lowest 30 atoms held, in a cell of 1.11 nm² by 22.5 Å, with a dipole correction. Its k-mesh is 2×2 shifted for structures and 3×3 for energies, which are extrapolated from a Gaussian smearing of 0.2 eV. Each energy had a search for lower electronic states. rev-vdW-DF2's also tested for a magnet, and the other methods have spin only where it found one. Free molecules and solids were relaxed in rev-vdW-DF2 too, in cells and meshes of their own, and each method has one cutoff for them and the slab. Atoms count as bonded within 1.22 times the sum of their covalent radii plus 0.1 Å, and hollows of different stacking aren't told apart. Wavenumbers are with the slab held still, so by the reduced mass the stretch of a bond to one of its atoms is too low, by up to about half where that atom is much the lighter.", "search": "The learned potential PET-MAD relaxed 40 starts, which were made by docking it at random sites. It then tried 16 changes to the lowest. Another learned potential relaxed 96 more starts. DFT relaxed 4 of the proposed structures.", "known_errors": ["Against 9 binding energies of H, O and small molecules on Ru, Rh and Ir, derived from measurements, the mean absolute error was 0.33 eV (29% of the mean size) in rev-vdW-DF2, 0.49 (43%) in r²SCAN+rVV10, 0.33 (29%) in optB88-vdW and 0.29 (25%) in RPBE. In rev-vdW-DF2, all of them were too strong. RPBE's error is mostly that of NH₃ and two alkanes, which it binds too weakly or not at all. In rev-vdW-DF2, 7 differences between them of over 0.2 eV (0.61 on average) were 25% off, and 100% had the right sign. So rev-vdW-DF2 missed our pass mark (0.2 eV and 25%, with differences under 50% off and 85% right in sign). Trends between faces are barely tested. No measured case had a halogen, a precursor or a large ligand, or was on Mo or a compound.", "A random 75 early fragments were searched again, about three times as hard and from another seed. In rev-vdW-DF2 that found a state over 0.1 eV lower (3% of a mean formation energy) in 6 of them, by at most 0.8 eV. The larger ones among them had had about 50 to 65 starts on PET-MAD, where later ones have 112."], "first_starts_that_became_something_else_on_PET-MAD": {"SiF* + 2 H*": 15, "SiHF* + H*": 6, "SiH2* + F*": 2, "F* + 2 H* + Si*": 1, "others": 1}, "formation_energy_eV": {"reaction": "HF(g) + SiH4(g) → SiH2F* + 1.5 H2(g)", "rev-vdW-DF2": -3.7, "r²SCAN+rVV10": -4.08, "optB88-vdW": -3.57, "RPBE": -3.02, "range": "1.06 eV, 30% of their mean size (0.51 eV without RPBE)", "signs": "agree"}, "in_rev-vdW-DF2": {"bonded": "Si to 6 Mo; H to 1 Mo (×2)", "bonds_to_the_slab_Å": {"Si2–Mo(s)": [2.52, 2.6, 2.61, 2.97, 3.13, 3.15], "H3–Mo(s)": [1.86], "H4–Mo(s)": [1.88]}, "own_bonds_Å": {"F1–Si2": 1.64, "Si2–H3": 1.69, "Si2–H4": 1.69}, "bader_charge_e": -0.68, "bader_charges_e": {"F1": -0.88, "Si2": 1.32, "H3": -0.55, "H4": -0.57}, "work_function_eV": {"clean": 4.45, "with_it": 4.75}, "d_band_centre_of_the_bonded_atoms_when_clean_eV": -0.2, "largest_move_of_a_slab_atom_Å": 0.12, "wavenumbers_cm-1": "98 123 177 262 284 467 511 775 1123 1162 1367 1465", "poses_and_their_eV_above_it_on_the_structures_mesh": [["Si to 6 Mo; H to 1 Mo (×2)", 0.0], ["Si to 3 Mo; H to 1 Mo (×2)", 0.34], ["Si to 4 Mo; H to 1 Mo (×2)", 0.44]], "structure_Å": "F1 0.00 0.00 2.21; Si2 0.43 -0.74 0.81; H3 2.09 -0.51 1.08; H4 0.43 -2.28 1.51; Mo(s) -0.54 -0.42 -1.49; Mo(s) 1.49 -2.32 -1.48; Mo(s) 0.42 2.02 -0.72; Mo(s) 2.42 0.08 -0.65; Mo(s) -2.56 -1.20 0.01; Mo(s) -0.46 -3.07 0.06"}, "run_times": ["a search for a fragment's poses with the learned potential PET-MAD (70 atoms): 397 s on 16 vCPUs (Intel Xeon).", "relaxations with a learned potential, and not DFT (70 atoms): 19 s on one shared H100.", "rev-vdW-DF2 relaxation of a slab, 5 runs (66 to 70 atoms): 29 to 321 s each on 16 vCPUs (AMD EPYC, Intel Xeon).", "rev-vdW-DF2 single point on a slab, with a search for lower electronic states, 3 runs (66 to 70 atoms): 15 to 768 s each on 16 vCPUs (AMD EPYC, Intel Xeon).", "r²SCAN+rVV10 single point on a slab, with a search for lower electronic states, 2 runs (66 to 70 atoms): 109 to 626 s each on 16 vCPUs (AMD EPYC, Intel Xeon).", "optB88-vdW single point on a slab, with a search for lower electronic states, 2 runs (66 to 70 atoms): 31 to 68 s each on 16 vCPUs (AMD EPYC).", "RPBE single point on a slab, with a search for lower electronic states, 2 runs (66 to 70 atoms): 29 to 159 s each on 16 vCPUs (AMD EPYC, Intel Xeon).", "rev-vdW-DF2 force constants of an adsorbate by finite differences in the DFT code (70 atoms): 400 s on 16 vCPUs (AMD EPYC)."]}